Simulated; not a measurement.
{"formula": "DyZn12", "space_group": "I4/mmm", "property": "surface energy and work function", "of": {"face": "(1 1 0)", "terminations": ["half a plane of Zn, with 2 Zn at 0.85 Å and 2 Zn at 1.75 Å beneath it as cut", "half a plane of Zn, with DyZn2 at 1.35 Å beneath it as cut"]}, "method": {"name": "r²SCAN on a slab", "program": "our DFT code", "known_error": "In our r²SCAN tests, work functions were 0.2 eV too low on average and up to 0.7 (37 faces of 16 crystals), and five elements' mean surface energies within 21% of measurement; compounds' are untested."}, "notes": ["The surface stress is rough: in our test on one face of a metal, it went from 0.8 to 1.9 N/m with the mesh and the thickness.", "The cut leaves half of one plane on each side, and a face that ends in a whole plane can have very different values.", "The cut breaks 41.1 Zn–Zn (2.55 to 2.82 Å) and 19.0 Dy–Zn (3.10 to 3.35 Å) bonds per nm², for the two new faces together.", "The slab's two sides differ, so its energy and stress are their means, and any pair of numbers is in the order of the terminations.", "The slab is bare and stoichiometric. A learned potential (PET-OMat) chose its cut and starting positions, from which r²SCAN relaxed it, with its middle held. A reconstruction may have been missed, and no other thickness was tried.", "The remaining notes are on the crystal's structure and ground state.", "Dy is calculated as trivalent, with its 4f electrons held in the core, so their moment and levels are left out. Its PAW file is pslibrary's, regenerated with an added f projector that was set by agreement with VASP."], "caution": "Some of these results are doubtful; see the notes after them.", "values": {"mean_surface_energy_J_per_m2": 1.36, "work_function_eV": [4.29, 4.12], "mean_tensile_surface_stress_averaged_over_directions_N_per_m": 0.4, "outer_atoms_move_out_from_slab_middle_A": [{"Zn": -0.22}, {"Zn": -0.13}]}, "structure": {"cell": {"a": 8.745, "c": 5.115}, "sites": [["Dy", "2a", 0, 0, 0], ["Zn", "8f", 0.25, 0.25, 0.25], ["Zn", "8i", 0.3544, 0, 0], ["Zn", "8j", 0.2823, 0.5, 0]], "relaxed_in": "r²SCAN", "starting_structure": "a calculated one from the Materials Project", "slab": {"atoms": 52, "thickness_A": 12.4, "surface_cell": {"a": 6.69, "b": 9.85, "gamma": 73.6}}}, "ground_state": {"method": "r²SCAN", "program": "our DFT code", "energy_above_hull_meV_per_atom": 0, "magnetic_order_without_4f_moments": "none"}, "notes_on_the_results": {"notes": ["Relaxing forms new Zn–Zn bonds of 2.66 Å in place of severed ones.", "It moves Zn atoms by up to 1.4 Å, so the values are of a face that has rearranged, and may no longer end as it was cut.", "Another cut of this face gives 1.34 J/m², as the mean of its two sides.", "Another cut of this face gives 1.29 J/m², as the mean of its two sides.", "Another cut of this face gives 1.32 J/m²."]}, "run_times": {"this_property": ["The learned potential PET-OMat, first guess at the structure, which DFT may not use (13 atoms): 8 s on 4 vCPUs (AMD EPYC).", "The learned potential PET-OMat, screening and relaxations of candidate slabs, 3 runs (at most 112 atoms): from 1.7 min (1 face) to 4.4 min (12 faces) on 16 vCPUs, summing to 7.9 min.", "Our DFT code, r²SCAN relaxation in a fixed cell, 8 runs (cell with vacuum): from 46 s (39 atoms, 36 k-points, 5 steps) to 3.9 min (78 atoms, 20 k-points, 5 steps) on 16 vCPUs, summing to 14 min.", "Our DFT code, r²SCAN single point, 15 runs: from 12 s (13 atoms, 11×11×11 k-mesh) to 4.1 min (39 atoms, 81 k-points, cell with vacuum) on 16 vCPUs, summing to 25 min.", "Together these used 13 vCPU-hours.", "These runs were for 8 cuts of its faces together."]}}